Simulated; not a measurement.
{"formula": "Mg4Ir7Si6", "space_group": "Im-3m", "property": "electric field gradients and quadrupole couplings", "method": {"name": "r²SCAN", "program": "dft", "known_error": "These runs use's own PAW data, which differ from the ground state's."}, "notes": ["The gradients are for atoms at rest. Vzz is the tensor's principal value of largest size. A coupling is the size of eQVzz/h, for the isotope's tabulated quadrupole moment Q (Stone, IAEA, INDC(NDS)-0833, 2021). A site's number counts its element's sites in the structure's order.", "Spin–orbit coupling is left out, which can move the gradients at and beside Ir. In our tests it moved some heavy elements' by next to nothing, and Bi's in Bi₂Se₃ by over half."], "caution": "Some of these results are doubtful; see the notes after them.", "structure": {"cell": {"a": 7.955}, "sites": [["Mg", "8c", 0.25, 0.25, 0.25], ["Ir", "2a", 0, 0, 0], ["Ir", "12d", 0.25, 0, 0.5], ["Si", "12e", 0.3137, 0, 0]], "relaxed_in": "r²SCAN", "starting_structure": "a calculated one from the Alexandria database"}, "values": {"sites": {"Mg": {"Vzz_1e21_V_per_m2": 3.03, "asymmetry": 0.0, "isotope": "25Mg", "quadrupole_coupling_size_MHz": 14.6, "highest_NQR_line_MHz": 4.37}, "Ir1": {"Vzz_1e21_V_per_m2": 0.0}, "Ir2": {"Vzz_1e21_V_per_m2": -4.28, "asymmetry": 0.0, "Vzz_axis": "along ⟨100⟩", "isotope": "191Ir", "quadrupole_coupling_size_MHz": 84.5, "highest_NQR_line_MHz": 42.3}, "Si": {"Vzz_1e21_V_per_m2": -1.53, "asymmetry": 0.0}}}, "ground_state": {"method": "r²SCAN", "program": "dft", "energy_above_hull_meV_per_atom": 74, "magnetic_order": "none"}, "notes_on_the_results": {"notes": ["At Ir2, a coarser mesh of k-points changes the gradient by 6%.", "By Löwdin's projections in the DFT code, Ir2's d orbitals hold 8.24 electrons, and dxy + dx²−y² − (dxz + dyz)/2 − dz² is +0.30, with z along the axis of Vzz. These counts move charge from anions to cations, so they compare only between sites with like neighbours, and to about 0.03 electron. A positive imbalance makes Vzz more positive, but uneven p orbitals, which aren't counted, often outweigh it.", "The gradient at Ir2 is less sure than the known error says.", "At Mg and Si, a coarser mesh of k-points may change the gradient by up to a quarter, or by 0.04 × 10²¹ V/m² where it is small."]}, "run_times": {"this_property": ["r²SCAN single point with electric field gradients (17 atoms, 9×9×9 k-mesh): 43 s on 4 vCPUs (Intel Xeon).", "r²SCAN single point with electric field gradients on a coarser k-mesh as a check (17 atoms, 7×7×7 k-mesh): 24 s on 4 vCPUs (Intel Xeon).", "r²SCAN single point (17 atoms, 7×7×7 k-mesh): 17 s on 4 vCPUs (AMD EPYC).", "Together these used 5.6 vCPU-minutes."]}}